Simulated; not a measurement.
{"formula": "C12H20O4", "space_group": "P2_1", "property": "band gap under pressure", "method": {"name": "r²SCAN+rVV10, from cells of slightly less and more volume with the shape and atoms relaxed, at 0 K", "program": "dft", "known_error": "In our tests of r²SCAN on nine mostly stiff crystals without moments, the gap's dE/d ln V was on average 1.0 eV from the measured one and its dE/dP 7 meV per GPa, though a soft crystal's error per GPa can be many times that."}, "notes": ["Its molecules, chains or layers are only weakly bound to one another, so the modulus, and any slope per GPa, is rough.", "The remaining notes are on the crystal's structure and ground state.", "In a crystal of molecules, the gap in r²SCAN+rVV10 was typically 35 to 45% narrower than by G₀W₀ in our tests."], "values": {"gap_slope_with_pressure_meV_per_GPa": 135, "gap_slope_with_log_volume_eV": -1.63, "least_direct_gap_slope_with_log_volume_eV": -1.86, "hydrostatic_bulk_modulus_GPa": 12.1}, "structure": {"cell": {"a": 10.313, "b": 5.06, "c": 11.112, "beta": 112.23}, "sites": [["C", "2a", 0.0004, 0, 0.1747], ["C", "2a", 0.0396, 0.2245, 0.7944], ["C", "2a", 0.1419, 0.7317, 0.4141], ["C", "2a", 0.1551, 0.0534, 0.251], ["C", "2a", 0.1752, 0.6809, 0.5568], ["C", "2a", 0.1867, 0.0109, 0.394], ["C", "2a", 0.1939, 0.1687, 0.8633], ["C", "2a", 0.3305, 0.7306, 0.6281], ["C", "2a", 0.3676, 0.0118, 0.6021], ["C", "2a", 0.4422, 0.5093, 0.1817], ["C", "2a", 0.4776, 0.5607, 0.3262], ["C", "2a", 0.4893, 0.233, 0.1626], ["H", "2a", 0.0229, 0.5796, 0.1767], ["H", "2a", 0.0105, 0.6891, 0.9835], ["H", "2a", 0.064, 0.6438, 0.7984], ["H", "2a", 0.1159, 0.8193, 0.5922], ["H", "2a", 0.1258, 0.1506, 0.4281], ["H", "2a", 0.1466, 0.4803, 0.5735], ["H", "2a", 0.1833, 0.2535, 0.2322], ["H", "2a", 0.2004, 0.5913, 0.3775], ["H", "2a", 0.2171, 0.9143, 0.2188], ["H", "2a", 0.2222, -0.0204, 0.8329], ["H", "2a", 0.2197, 0.1628, 0.9679], ["H", "2a", 0.2557, 0.3245, 0.8422], ["H", "2a", 0.3062, 0.1499, 0.6363], ["H", "2a", 0.3296, 0.5292, 0.1253], ["H", "2a", 0.392, 0.5937, 0.5932], ["H", "2a", 0.4201, 0.4235, 0.3644], ["H", "2a", 0.4275, 0.0855, 0.1907], ["H", "2a", 0.4503, 0.761, 0.3448], ["H", "2a", 0.4753, 0.1974, 0.0615], ["H", "2a", 0.4958, 0.6544, 0.1436], ["O", "2a", 0.0043, 0.1991, 0.6576], ["O", "2a", 0.0326, 0.5112, 0.9621], ["O", "2a", 0.3322, 0.0496, 0.4659], ["O", "2a", 0.3654, 0.6905, 0.7635]], "relaxed_in": "r²SCAN+rVV10", "starting_structure": "a measured one from the Crystallography Open Database"}, "ground_state": {"method": "r²SCAN+rVV10", "program": "dft", "energy_above_hull_meV_per_atom": 148, "band_gap_eV": 5.4, "magnetic_order": "none"}, "notes_on_the_results": {"notes": ["With 2% less and more volume (steps of 0.02 in ln V), and the shape and atoms relaxed, the pressure changes by +0.26 and −0.22 GPa, which is a bulk modulus of 12.1 GPa. Each 1% of volume changes a by 0.41%, b by 0.32% and c by 0.33%, and the angles too.", "The r²SCAN+rVV10 gap changes by +32 meV when squeezed and by −33 meV when stretched, so dE/d ln V is −1.63 eV and dE/dP is 135.4 meV per GPa.", "The least direct gap changes by +37 meV when squeezed and by −37 meV when stretched, so its dE/d ln V is −1.86 eV and its dE/dP is 154.1 meV per GPa.", "The remaining notes are on the crystal's structure and ground state.", "Its volume ends 5% smaller than in the measured structure from which it began. The calculation leaves out thermal and zero-point expansion."]}, "run_times": {"this_property": ["r²SCAN+rVV10 relaxation in a fixed cell, 9 runs (72 atoms, 80 k-points): from 48 s (1 step) to 2.3 min (7 steps) on 16 vCPUs, summing to 13 min.", "r²SCAN+rVV10 single point with band energies, 3 runs (72 atoms, 24 k-points, bands at 37 k-points): 20 to 38 s each on 16 vCPUs (Intel Xeon), summing to 90 s.", "Together these used 3.9 vCPU-hours."]}}